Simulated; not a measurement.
{"formula": "KNpSn2Cl8", "space_group": "P-1", "property": "relaxed structure and formation energy", "method": {"name": "r²SCAN+U (U = 1 eV on Np)", "program": "dft", "known_error": "On 18 oxides and halides of Np and Pu in our tests, each left out of the fit of its elements' energies, it missed measured formation enthalpies by 0.04 eV per atom on average, but, partly against estimated enthalpies, it put some halides 0.05 to 0.27 too low."}, "notes": ["A learned potential took the relaxation's first steps, and DFT finished it. No distortion of lower symmetry was looked for, except any that an order of spins or orbitals brings, so the crystal may be unstable against one.", "The values with spin–orbit coupling rest on a further run, with no atom moved and the spins started along c. All the others leave it out.", "The hull is built from a list of measured and predicted phases of these elements, in the same method. Most of those were relaxed by a learned potential and then loosely by DFT, which in a few left the potential's cell as it was.", "The energies of the metals with a U, and of O₂, F₂ and Cl₂, each have a shift that is fitted to measured formation enthalpies.", "In our tests on halides, partly against estimated enthalpies, the method favoured trivalent Np too much, by up to 0.25 eV per atom, which bears on the energy above the hull.", "A label such as Cl1 counts that element's sites, in the structure's order.", "The formation energy is relative to bcc K, Np's fitted energy, grey Sn and Cl₂'s fitted energy.", "Our list of phases has no other structure of this formula, so none was compared.", "The moments on neptunium are the spins alone, without the orbital moment, which opposes the spin and is usually as large or larger. The real moments on neptunium, and their order, may be quite different, or they may vanish.", "Neptunium has no stable isotope, so this crystal is radioactive.", "The formation energy isn't corrected for spin–orbit coupling.", "In our tests on NpO₂ and PuO₂, the gap in r²SCAN+U was 0.9 to 1.4 eV too narrow (against the measured gaps in McCleskey et al., J. Appl. Phys. 113, 013515, 2013).", "With spin–orbit coupling a gap in r²SCAN+U is usually too narrow, so it needn't be nearer the real one than the gap without.", "r²SCAN+U can choose the wrong magnetic order, or give one to a crystal that really has none."], "caution": "Some of these results are doubtful; see the notes after them.", "structure": {"cell": {"a": 6.222, "b": 6.814, "c": 9.164, "alpha": 86.71, "beta": 87.4, "gamma": 88.99}, "sites": [["K", "1a", 0, 0, 0], ["Np", "1b", 0, 0, 0.5], ["Sn", "2i", 0.5107, 0.4919, 0.2456], ["Cl", "2i", 0.2153, 0.8145, 0.2764], ["Cl", "2i", 0.2529, 0.3348, 0.4615], ["Cl", "2i", 0.2692, 0.8772, 0.7206], ["Cl", "2i", 0.2703, 0.3622, 0.0601]], "relaxed_in": "r²SCAN+U (U = 1 eV on Np)", "before_relaxation": {"source": "a calculated one from the Alexandria database", "space_group": "P-1", "cell": {"a": 6.594, "b": 6.85, "c": 8.971, "alpha": 87.9, "beta": 88.78, "gamma": 88.51}, "sites": [["K", "1a", 0, 0, 0], ["Np", "1b", 0, 0, 0.5], ["Sn", "2i", 0.4958, 0.4885, 0.247], ["Cl", "2i", 0.2182, 0.8182, 0.2804], ["Cl", "2i", 0.2494, 0.3171, 0.4647], ["Cl", "2i", 0.2542, 0.8617, 0.72], ["Cl", "2i", 0.282, 0.3593, 0.0358]]}}, "values": {"formation_energy_eV_per_atom": -1.72, "energy_above_hull_meV_per_atom": 53, "band_gap_eV": 2.78, "gap_is_direct": false, "least_direct_gap_eV": 2.8, "density_g_per_cm3": 3.42, "volume_Å3_per_atom": 32.29, "magnetic_order": "ferromagnetic", "kind_of_order_is_decided_in_this_method": false, "net_moment_μB_per_formula_unit": 4.0, "band_gap_with_spin_orbit_eV": 2.45, "dimensions_of_bonding": 3, "is_polar": false, "nearest_neighbours_Å": {"Sn–Cl": 2.52, "Np–Cl": 2.75, "K–Cl": 3.1}, "neighbours": {"K": "6 Cl (2 at 3.10, 2 at 3.11 and 2 at 3.14 Å) [KCl₆ octahedron, angles 71 to 109°]", "Np": "6 Cl (2 at 2.75, 2 at 2.77 and 2 at 2.79 Å) [NpCl₆ octahedron, angles 83 to 97°]", "Sn": "5 Cl at 2.52 to 3.17 Å [1 more Cl at 3.40 Å]", "Cl1 and Cl3": "1 Np at 2.75 to 2.77 Å, 1 Sn at 2.85 to 2.86 Å and 1 K at 3.11 to 3.14 Å", "Cl2": "1 Sn at 2.68 Å and 1 Np at 2.79 Å", "Cl4": "2 Sn at 2.52 and 3.17 Å and 1 K at 3.10 Å"}, "lowest_mixture_of_other_formulas": [{"formula": "KSn2Cl5", "space_group": "I4/mcm", "share_of_atoms": 0.667, "formation_energy_eV_per_atom": -1.429, "structure_is_from": "the Materials Project"}, {"formula": "NpCl3", "space_group": "P6_3/m", "share_of_atoms": 0.333, "formation_energy_eV_per_atom": -2.461, "structure_is_from": "the Materials Project"}], "energy_above_that_mixture_meV_per_atom": 53}, "notes_on_the_results": {"notes": ["The lowest orders that were compared lie within 1 meV per magnetic atom of each other, so in this method the crystal would order only below about 10 K, if at all, unless other pairs of spins couple more strongly.", "Through its 6 Cl, Np shares corners with 6 Sn. Through its 5 Cl, Sn shares an edge with 1 Sn, and corners with 3 Np. That count leaves out K.", "The magnetic order is undecided, since the lowest states are too close to rank with confidence.", "Occupations of the f shells' natural orbitals, out of 1 for each spin, with U = 1 eV on Np: Np, majority 1.00 × 4, 0.04 × 2, 0.01 and minority 0.04, 0.03 × 2, 0.01 × 3, 0.00. These 5f orbitals are found without spin–orbit coupling, which would mix them, so the real states are combinations of them.", "The electrons with a U may settle in several states, and this is the lowest that a search found in this cell.", "The band gap is indirect, from the zone-boundary point k = (0, 0.5, 0.5) to a point near k = (0.19, 0.49, −0.03). Both edges of the gap belong to the majority spin. The least direct gap within one spin lies at the zone-boundary point k = (0, 0.5, 0). Here k is in the reciprocal axes of the conventional cell."]}, "run_times": {"relaxation_and_ground_state": ["The learned potential PET-OMat, first guess at the structure, which DFT may not use (12 atoms): 8 s on 4 vCPUs (Intel Xeon).", "r²SCAN+U single point, 7 runs (12 atoms, spin-polarised): from 27 s (18 k-points, light settings) to 84 s (30 k-points, light settings) on 4 vCPUs (Intel Xeon), summing to 7.0 min.", "r²SCAN+U single point, 11 runs (spin-polarised): from 18 s (24 atoms, 12 k-points, light settings) to 11 min (24 atoms, 48 k-points) on 16 vCPUs (Intel Xeon), summing to 24 min.", "r²SCAN+U search for the lowest filling of the orbitals, 2 runs (12 atoms, 8 k-points, spin-polarised, light settings): 51 s to 2.9 min each on 4 vCPUs (Intel Xeon).", "r²SCAN+U relaxation, with its SCF unconverged (12 atoms, 24 k-points, spin-polarised, 9 steps): 8.1 min on 16 vCPUs (Intel Xeon).", "r²SCAN+U relaxation, 2 runs (12 atoms, 24 k-points, spin-polarised): 57 s (2 steps) and 18 min (22 steps) on 16 vCPUs (Intel Xeon).", "r²SCAN+U single point with band energies, 4 runs (12 atoms, spin-polarised): from 26 s (18 k-points, bands at 18 k-points) to 1.9 min (96 k-points, bands at 107 k-points) on 16 vCPUs (Intel Xeon), summing to 4.7 min.", "r²SCAN+U+SOC single point with band energies, 2 runs (12 atoms, 18 k-points): 3.1 min (bands at 18 k-points) and 11 min (with a search for the band edges over many further k-points) on 16 vCPUs (Intel Xeon).", "Together these used 19 vCPU-hours."]}}